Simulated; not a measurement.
{"formula": "Y6ScMg5", "space_group": "Immm", "property": "orbital make-up of the electronic states", "method": {"name": "r²SCAN, with Löwdin's projections of the states", "program": "our DFT code", "known_error": "In our tests on 61 crystals, our DFT code and VASP agreed within 0.05 eV on a centre and 1 point on a share nine times in ten, but another choice of orbitals often changes a share by 10 to 60% of itself, and typically moves a centre by 0.1 eV, or by 0.3 for an early metal's d and 0.7 for a metal's p."}, "notes": ["Our DFT code projects the states on free atoms' orbitals, made orthogonal by Löwdin's method, and our own script averages over energy, so counts and shares are approximate.", "A shell's centre is the mean energy of the middle 80% of its filled states, over all its element's atoms, and its marks are the means around their 10% and 90% points. Its count includes its share of the bonds, so a formally empty shell has one too.", "Energies are from the Fermi level, and states are counted down to −17 eV. A shell may have gaps between its marks, so its centre is a mean and needn't be a level. Weight in a distant band can pull a mark far out, and the centre too.", "Densities of states are of both spins, and are converged to about 5%, except beside narrow peaks and in dips. Those at the Fermi level are averaged over about 0.1 eV, so beside a steep edge they take in its tail.", "The rest of the states lies in shells that aren't named, such as most elements' outer s, or in no orbital, as between the atoms. Most metals' empty p shells aren't projected on, so their neighbours' counts and shares take in part of that weight.", "The d shells of Y and Sc are wide enough to take in part of the neighbours' states, so their weight in the filled states and at the Fermi level can be too high."], "caution": "The crystal's structure or ground state is in some doubt; see the notes after the results.", "values": {"filled_shells": {"Y 4d": {"electrons_per_atom": 2.4, "centre_eV": -1.06, "lower_mark_eV": -2.7, "upper_mark_eV": -0.2}, "Sc 3d": {"electrons_per_atom": 1.7, "centre_eV": -0.91, "lower_mark_eV": -2.3, "upper_mark_eV": -0.2}}, "states_at_the_fermi_level_per_eV_per_atom": 1.11, "mean_states_per_eV_per_atom_in_ranges_from_the_fermi_level": {"−1.5 to 0 eV": 0.9, "−0.3 to 0 eV": 1.09, "0 to 0.3 eV": 1.22, "0 to 1.5 eV": 0.93}, "shares_at_the_fermi_level_percent": {"Y 4d": 66, "Sc 3d": 10, "the rest": 25}, "states_at_the_fermi_level_per_eV_per_atom_of_its_element": {"Y 4d": 1.46, "Sc 3d": 1.32}}, "structure": {"cell": {"a": 5.395, "b": 7.67, "c": 16.261}, "sites": [["Y", "4g", 0, 0.2523, 0], ["Y", "8l", 0, 0.2494, 0.3325], ["Sc", "2b", 0, 0.5, 0.5], ["Mg", "2c", 0.5, 0.5, 0], ["Mg", "4i", 0, 0, 0.1622], ["Mg", "4j", 0.5, 0, 0.3336]], "relaxed_in": "r²SCAN", "starting_structure": "a calculated one from the Alexandria database"}, "ground_state": {"method": "r²SCAN", "program": "our DFT code", "energy_above_hull_meV_per_atom": 32, "magnetic_order": "ferromagnetic"}, "notes_on_the_results": {"notes": ["Within 1.5 eV of the Fermi level the density of states, per eV and atom and averaged over about 0.1 eV, is highest (1.31) at +0.30 eV. It stays above half of that from −1.28 to +0.72 eV. Within 1.5 eV of the Fermi level it is lowest (0.23) at +0.90 eV.", "The remaining notes are on the crystal's structure and ground state.", "DFT often gives a metal weak moments that the real one lacks, so this one's may not be real."]}, "run_times": {"this_property": ["Our DFT code, r²SCAN single point with density of states (12 atoms, 7×7×7 k-mesh, 13×13×13 k-mesh for the density of states, spin-polarised): 2.7 min on 16 vCPUs (AMD EPYC)."]}}